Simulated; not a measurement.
{"material": "amorphous Y₀.₇Zr₀.₃O₁.₆₅ on GaN", "family": "amorphous insulators on GaN and silicon carbide", "design": {"channel": "GaN", "host": "Y", "guest": "Zr", "share": 0.3, "nitrogen": 0}, "what": "one cell of amorphous Y₀.₇Zr₀.₃O₁.₆₅", "formula": "Y26Zr11O61", "method": "Quenched from the melt with the learned potential PET-MAD, which also gave the vibrations, and relaxed with its cell in r²SCAN (our DFT code). The gap with vibrations is from one snapshot, so its difference from the gap at rest is noisy. A gap is at Γ. It passes over one filled level for every 20 anions, and up to as many empty ones that are spread over fewer than ten atoms. The optical permittivity is from r²SCAN in VASP.", "check_against_measurements": {"summary": "Barriers for holes were compared with 18 photoemission values from three groups, mostly of simple oxides on GaN. A change of insulator within one group's values was 0.63 eV off, against 1.03 eV for predicting no change, but among the metal oxides alone it was hardly better than predicting no change. Barriers for electrons failed the same check (1.6 eV off, no better than no change), and oxynitrides, the interface's own dipole and the other properties are unchecked.", "properties": {"barrier for holes": {"bar": "missed, with an error in a change of 0.63 eV, where 0.5 was allowed and predicting no change gives 1.03", "least_change_taken_as_resolved": "0.65 eV"}}, "failed": {"barrier for electrons": "an error in a change of 1.63 eV, against a bar of 0.50 and 1.60 for predicting no change"}}, "known_limit": "Against 12 measured cases on GaN and SiC, ten of this method's conduction edges were within about 0.8 eV, as often high as low. MgO's was about 3 eV too low, and that of an oxide of Al and Ti 1.5 eV too high. So a change in the barrier for electrons between insulators was no better than predicting none.", "caveats": ["By our own rule, a cell is partly crystallised if its cations' strongest Bragg peak is over half a perfect crystal's. Glassy ones have 0.15 to 0.4 of it, and some lie between.", "The hybrid's gaps of these glasses can miss those of real films by about 2 eV either way. Silica's is 9.9 eV against a measured 8.9 (Afanas'ev and Stesmans, 2000), and MgO's barriers on GaN are 2.3 eV for holes and 0.1 for electrons, against a measured 1.2 and 2.8 (Supardan and colleagues, 2019)."], "quench_ps": 13.8, "partly_crystallised": false, "density_g_cm3": 5.149, "optical_permittivity_zz": 4.036, "gap_ev": {"r2scan": 4.303, "hse06": 5.351, "dielectric_dependent_pbe0": 6.087, "dielectric_dependent_pbe0_with_vibrations": 5.958}, "cations": {"Y": {"anions_around": 6.615, "median_bond_angstrom": 2.316}, "Zr": {"anions_around": 6.0, "median_bond_angstrom": 2.118}}, "largest_force_left_ev_angstrom": 0.054, "structure_from_learned_potential": {"lattice_angstrom": [[11.154, 0.0, 0.0], [0.0, 11.154, 0.0], [0.0, 0.0, 11.154]], "sites_fractional": [["Y", 0.0319, 0.5567, 0.4809], ["O", 0.7997, 0.7765, 0.1838], ["O", 0.6438, 0.8636, 0.5803], ["Zr", 0.6903, 0.0563, 0.638], ["Y", 0.5988, 0.7415, 0.1078], ["Y", 0.4832, 0.2681, 0.548], ["Zr", 0.0701, 0.5378, 0.0463], ["Y", 0.7413, 0.3778, 0.1002], ["O", 0.1085, 0.3792, 0.4338], ["O", 0.3223, 0.2203, 0.6869], ["O", 0.1909, 0.8135, 0.8347], ["Y", 0.1924, 0.2269, 0.5423], ["O", 0.1262, 0.4553, 0.2014], ["O", 0.5581, 0.0585, 0.3508], ["O", 0.8287, 0.1425, 0.9796], ["Zr", 0.4023, 0.4703, 0.0773], ["Y", 0.752, 0.1074, 0.3505], ["O", 0.0117, 0.8394, 0.5845], ["Y", 0.2418, 0.3961, 0.7663], ["Zr", 0.4146, 0.9586, 0.0184], ["O", 0.0712, 0.7081, 0.1524], ["O", 0.6922, 0.2087, 0.5208], ["O", 0.9787, 0.933, 0.0482], ["O", 0.046, 0.252, 0.6775], ["Zr", 0.5524, 0.5782, 0.3502], ["Y", 0.2895, 0.4237, 0.3473], ["O", 0.5441, 0.7539, 0.3032], ["O", 0.0974, 0.3919, 0.9236], ["Y", 0.6167, 0.7973, 0.7682], ["Y", 0.8749, 0.2879, 0.5587], ["Y", 0.1795, 0.8455, 0.4793], ["O", 0.829, 0.9969, 0.5255], ["Zr", 0.9703, 0.8474, 0.2158], ["O", 0.4062, 0.7877, 0.0764], ["Y", 0.3311, 0.6176, 0.5854], ["Y", 0.7685, 0.9535, 0.9781], ["O", 0.2145, 0.6442, 0.4101], ["Y", 0.5014, 0.2251, 0.2374], ["O", 0.0702, 0.1355, 0.9499], ["O", 0.6948, 0.2421, 0.229], ["Y", 0.9286, 0.2691, 0.8605], ["O", 0.9036, 0.4629, 0.335], ["O", 0.2904, 0.0519, 0.8995], ["O", 0.6965, 0.9732, 0.7989], ["O", 0.5829, 0.3797, 0.6691], ["Zr", 0.9557, 0.1208, 0.1055], ["Y", 0.2657, 0.7305, 0.2099], ["O", 0.3533, 0.3631, 0.9223], ["O", 0.8624, 0.013, 0.2177], ["O", 0.0067, 0.6351, 0.8919], ["O", 0.8784, 0.474, 0.5936], ["O", 0.2246, 0.9235, 0.0924], ["Y", 0.2415, 0.2272, 0.021], ["O", 0.5078, 0.0705, 0.6175], ["Y", 0.9879, 0.0312, 0.6505], ["Y", 0.3442, 0.6991, 0.8976], ["O", 0.5063, 0.5921, 0.9819], ["O", 0.116, 0.1808, 0.1892], ["O", 0.1269, 0.6253, 0.6465], ["O", 0.7666, 0.4052, 0.8977], ["O", 0.1781, 0.0287, 0.5828], ["O", 0.9357, 0.2062, 0.3923], ["O", 0.7282, 0.6234, 0.4235], ["O", 0.5501, 0.3608, 0.0568], ["O", 0.3938, 0.5677, 0.2393], ["Y", 0.8259, 0.7961, 0.5211], ["O", 0.3508, 0.8313, 0.585], ["Y", 0.8134, 0.6027, 0.8893], ["Y", 0.5552, 0.4349, 0.8512], ["O", 0.0878, 0.932, 0.3219], ["Y", 0.3454, 0.0064, 0.7068], ["O", 0.4465, 0.8703, 0.8444], ["Y", 0.4952, 0.8924, 0.436], ["O", 0.8826, 0.5438, 0.0866], ["O", 0.9894, 0.9249, 0.8097], ["O", 0.5139, 0.6077, 0.5224], ["Zr", 0.1273, 0.9536, 0.9381], ["O", 0.3061, 0.4171, 0.5574], ["O", 0.3216, 0.8835, 0.3378], ["Zr", 0.8298, 0.6123, 0.2612], ["O", 0.6412, 0.5981, 0.7748], ["O", 0.4993, 0.39, 0.374], ["O", 0.7178, 0.7635, 0.9425], ["O", 0.8455, 0.7109, 0.7036], ["O", 0.5897, 0.946, 0.0609], ["O", 0.9446, 0.718, 0.3726], ["O", 0.3593, 0.5558, 0.7688], ["Y", 0.6889, 0.5312, 0.6032], ["O", 0.6649, 0.5523, 0.1995], ["O", 0.3799, 0.1058, 0.1249], ["Y", 0.2459, 0.05, 0.2673], ["O", 0.9272, 0.303, 0.1189], ["O", 0.252, 0.5887, 0.0323], ["Zr", 0.0308, 0.7447, 0.7476], ["O", 0.3214, 0.2021, 0.3912], ["O", 0.3328, 0.3332, 0.1732], ["Zr", 0.0132, 0.3309, 0.2797], ["O", 0.8355, 0.1603, 0.7118]]}, "structure_after_r2scan": {"lattice_angstrom": [[11.201, 0.056, -0.13], [0.056, 10.96, -0.044], [-0.13, -0.044, 11.274]], "sites_fractional": [["Y", 0.035, 0.561, 0.4843], ["O", 0.7961, 0.7763, 0.1834], ["O", 0.6479, 0.8624, 0.5807], ["Zr", 0.6942, 0.0562, 0.6339], ["Y", 0.5995, 0.7441, 0.1076], ["Y", 0.4809, 0.2682, 0.5453], ["Zr", 0.0676, 0.5395, 0.0518], ["Y", 0.7395, 0.3723, 0.0927], ["O", 0.1132, 0.3838, 0.4352], ["O", 0.3237, 0.2209, 0.686], ["O", 0.1893, 0.8048, 0.8392], ["Y", 0.1935, 0.229, 0.542], ["O", 0.126, 0.4542, 0.2045], ["O", 0.5634, 0.0605, 0.3532], ["O", 0.8235, 0.1523, 0.9808], ["Zr", 0.4026, 0.4692, 0.0771], ["Y", 0.7566, 0.1088, 0.3516], ["O", 0.0213, 0.8174, 0.5825], ["Y", 0.2287, 0.4041, 0.7656], ["Zr", 0.4108, 0.962, 0.0164], ["O", 0.0725, 0.7092, 0.1511], ["O", 0.6995, 0.2103, 0.5216], ["O", 0.9737, 0.9307, 0.0443], ["O", 0.0525, 0.2648, 0.6792], ["Zr", 0.5524, 0.5791, 0.3478], ["Y", 0.2903, 0.4247, 0.3457], ["O", 0.5461, 0.7572, 0.3017], ["O", 0.0954, 0.3889, 0.9289], ["Y", 0.6132, 0.8016, 0.7662], ["Y", 0.8813, 0.2921, 0.5605], ["Y", 0.1843, 0.8492, 0.4753], ["O", 0.8329, 0.9897, 0.5246], ["Zr", 0.9661, 0.8472, 0.215], ["O", 0.4066, 0.79, 0.0757], ["Y", 0.3348, 0.6149, 0.5879], ["Y", 0.7611, 0.9603, 0.9774], ["O", 0.2118, 0.6457, 0.4221], ["Y", 0.5051, 0.2246, 0.2349], ["O", 0.0644, 0.1349, 0.9506], ["O", 0.6966, 0.2431, 0.2297], ["Y", 0.9278, 0.2708, 0.8585], ["O", 0.9078, 0.4643, 0.3406], ["O", 0.2832, 0.0529, 0.898], ["O", 0.6934, 0.981, 0.7972], ["O", 0.5821, 0.3769, 0.6694], ["Zr", 0.9555, 0.1224, 0.103], ["Y", 0.2664, 0.7363, 0.2043], ["O", 0.3452, 0.3668, 0.9235], ["O", 0.8649, 0.0168, 0.2159], ["O", 0.0031, 0.6325, 0.8965], ["O", 0.8763, 0.4813, 0.5926], ["O", 0.2234, 0.924, 0.0903], ["Y", 0.235, 0.2324, 0.0195], ["O", 0.5101, 0.0689, 0.6136], ["Y", 0.9912, 0.0251, 0.6461], ["Y", 0.3472, 0.6972, 0.8991], ["O", 0.5074, 0.5918, 0.984], ["O", 0.114, 0.1816, 0.1889], ["O", 0.1323, 0.5933, 0.6663], ["O", 0.7668, 0.4061, 0.8948], ["O", 0.1774, 0.0281, 0.5836], ["O", 0.9446, 0.204, 0.4006], ["O", 0.7265, 0.6201, 0.4233], ["O", 0.5473, 0.3539, 0.0529], ["O", 0.391, 0.5707, 0.2399], ["Y", 0.8262, 0.7872, 0.5243], ["O", 0.3543, 0.8324, 0.5862], ["Y", 0.8103, 0.6054, 0.8896], ["Y", 0.5454, 0.4373, 0.8469], ["O", 0.0915, 0.9297, 0.3167], ["Y", 0.3473, 0.0106, 0.7072], ["O", 0.4448, 0.8719, 0.8444], ["Y", 0.4972, 0.8943, 0.4385], ["O", 0.8796, 0.5445, 0.0884], ["O", 0.9932, 0.9207, 0.8031], ["O", 0.5126, 0.6094, 0.5181], ["Zr", 0.1228, 0.9505, 0.9374], ["O", 0.3152, 0.4145, 0.5516], ["O", 0.3246, 0.8845, 0.3385], ["Zr", 0.8258, 0.6085, 0.2621], ["O", 0.6378, 0.6004, 0.7717], ["O", 0.5003, 0.3879, 0.3716], ["O", 0.7115, 0.7678, 0.9415], ["O", 0.8468, 0.7123, 0.7092], ["O", 0.5865, 0.9535, 0.0593], ["O", 0.9405, 0.7195, 0.3684], ["O", 0.3692, 0.5517, 0.7697], ["Y", 0.6841, 0.5281, 0.6034], ["O", 0.6612, 0.5496, 0.1979], ["O", 0.3772, 0.1071, 0.1249], ["Y", 0.2476, 0.0524, 0.2647], ["O", 0.9245, 0.3046, 0.1277], ["O", 0.2513, 0.5897, 0.0326], ["Zr", 0.0345, 0.7327, 0.7502], ["O", 0.3176, 0.2006, 0.3909], ["O", 0.3338, 0.3342, 0.1723], ["Zr", 0.0154, 0.3294, 0.2843], ["O", 0.8459, 0.1572, 0.7086]]}, "run_times": ["r²SCAN and HSE06 on the channel's crystal in our DFT code (4 atoms): 11 s on 16 vCPUs (Intel Xeon).", "melt, quench and vibrations of the glass with PET-MAD, 6 runs (98 atoms): 1,967 to 2,085 s each on 4 vCPUs (AMD EPYC).", "r²SCAN relaxation of the glass in our DFT code, 6 runs (98 atoms): 103 to 769 s each on 16 vCPUs (AMD EPYC, Intel Xeon).", "levels of the glass in our DFT code, once with HSE06 and twice with dielectric-dependent PBE0, 6 runs (98 atoms): 238 to 758 s each on 16 vCPUs (AMD EPYC, Intel Xeon).", "melt and quench of the insulator on the channel with PET-MAD, 10 runs (283 atoms): 1,321 to 1,735 s each on 16 vCPUs (AMD EPYC).", "r²SCAN relaxation of the stack in our DFT code, 10 runs (373 atoms): 359 to 1,157 s each on 16 vCPUs (AMD EPYC, Intel Xeon)."]}